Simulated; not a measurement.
{"formula": "Mg2SeS", "space_group": "R-3m", "property": "point defect", "of": {"defect": "Li on Mg's site"}, "method": {"name": "DD-RSH-CAM supercell at one k-point, with the atoms held where r²SCAN left them after a search in PBEsol, and corrected for its size", "program": "VASP 6.6.1, with our DFT code for the band gap and the permittivities, and pydefect 0.10.1 for the correction", "known_error": "Four deep acceptors' levels were 0.4 to 1.2 eV deeper than measured."}, "notes": ["Charges from +1 to −1 were calculated, in a supercell of 48 atoms whose images lie 10.0 Å apart. There, at one mean-value k-point, away from Γ, VASP relaxed nine defect structures with PBEsol, and then, with r²SCAN, the best at each charge that the defect held. A relaxation stops, often at its first step in the second functional, once it is predicted to gain under 4 meV more in the first or 8 meV in the second, and that gain is counted. One that runs out of steps may have up to 50 meV left. The size correction (after Kumagai and Oba) uses a static permittivity of 15.9 to 16.1 by axis.", "The remaining notes are on the crystal's structure and ground state.", "The gap in r²SCAN is typically 20 to 30% too narrow, by our tests."], "caution": "Some of these results are doubtful; see the notes after them.", "values": {"stable_charges": null, "transition_levels": null}, "structure": {"cell": {"a": 3.775, "c": 18.497}, "sites": [["Mg", "6c", 0, 0, 0.2469], ["Se", "3a", 0, 0, 0], ["S", "3b", 0, 0, 0.5]], "relaxed_in": "r²SCAN", "starting_structure": "a calculated one from the Alexandria database"}, "ground_state": {"method": "r²SCAN", "program": "our DFT code", "energy_above_hull_meV_per_atom": 19, "magnetic_order": "none"}, "notes_on_the_results": {"notes": ["VASP then ran DD-RSH-CAM on two of the defect's structures and on the perfect cell, with the atoms held. Those are the states that were stable in r²SCAN or might become so, and the hybrid hasn't tested any other charge. The valence-band top is the perfect cell's highest level, moved by r²SCAN's step from its k-point to the true top, and the gap of 3.4 eV is DD-RSH-CAM's by our DFT code. DD-RSH-CAM's share of exact exchange falls from 100% at short range to 19% at long range, which is the inverse of the crystal's electronic permittivity, and is half way between at 0.4 Å.", "Its levels in DD-RSH-CAM aren't settled, since at a charge of 0 a carrier has a wide orbital, which in so small a cell gains up to 0.4 eV too much by exchange with itself.", "Counting from the valence-band top, the study from r²SCAN's energies, in HSE06's gap of 2.9 eV, has (0/−1) at 0.24 eV. That puts (0/−1) 2.66 eV below HSE06's conduction-band bottom. That study's energy at a charge of 0 isn't plain r²SCAN's, whose self-interaction tends to spread a carrier. The trapped hole's energy is taken from its orbital, as calculated in the same structure without that carrier.", "These further numbers aren't settled. By DD-RSH-CAM's own states, at 0 and −1, (0/−1) lies 0.23 eV above the valence-band top. The energy of so spread a hole depends on the cell. At its one k-point, the perfect crystal's highest filled level lies 0.19 eV below the valence-band top, and the hole gains up to 0.35 eV by exchange with itself."]}, "run_times": {"this_property": ["Our DFT code, r²SCAN DFPT permittivity and Born charges with their ground state (4 atoms, 108 k-points, further k-points of its own for the field's response): 17 s on 4 vCPUs (Intel Xeon).", "Our DFT code, RPA@r²SCAN dielectric matrix at one q-point with its ground state (4 atoms, 4 k-points, 683 empty bands, 150 eV screening cutoff): 7 s on 4 vCPUs (Intel Xeon).", "Our DFT code, DD-RSH-CAM single point (4 atoms, 108 k-points): 9 s on 16 vCPUs (Intel Xeon).", "Our DFT code, r²SCAN single point (4 atoms, 108 k-points): 4 s on 4 vCPUs (Intel Xeon).", "Our DFT code, HSE06 single point (4 atoms, 108 k-points): 10 s on 16 vCPUs (Intel Xeon).", "Our DFT code, r²SCAN single point with band energies (4 atoms, 256 k-points, bands at 4 k-points): 6 s on 4 vCPUs (Intel Xeon).", "Our DFT code, r²SCAN DFPT Γ-point phonons, permittivity and Born charges with their ground state (4 atoms, 108 k-points, further k-points of its own for the field's response): 18 s on 4 vCPUs (AMD EPYC).", "pydefect, finite-size charge corrections, 15 runs: 2 to 4 s each on 4 vCPUs (AMD EPYC), summing to 42 s.", "Its runs, timed or not, include those on the perfect crystal, and the semilocal search for the defect's structures."]}}